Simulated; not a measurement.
{"formula": "Ag3Sc3ZrS8", "space_group": "R-3m", "property": "infrared spectrum", "method": {"name": "r²SCAN, from the harmonic vibrations at Γ and the Born charges", "program": "dft", "known_error": "In our tests of r²SCAN on 200 measured infrared and Raman lines of 41 crystals, half of the frequencies were within 1.6% and nine in ten within 7%, soft ones worst, but no intensity was compared with a measurement."}, "notes": ["By symmetry, the optical modes are 3A1g + 4Eg, seen in Raman spectra alone; 7A2u + 10Eu, seen in infrared spectra alone; and 3A1u + A2g, seen in neither.", "Only a few kinds of bond are examined in naming a mode's motion, so it may also stretch others.", "The lines are at their harmonic, transverse frequencies. Stability away from Γ wasn't calculated. Intensities are areas, averaged over directions and for a mole of the formula as it's written. A relative one has the largest as 100, and is null where symmetry forbids the line. Brackets give the direction of the field that is absorbed. Only the main shares of the kinetic energy are given.", "The remaining notes are on the crystal's structure and ground state.", "r²SCAN puts Cu's and Ag's filled d levels too high, so such a compound's gap is typically 0.6 to 1.1 eV too narrow, and can close."], "caution": "Some of these results are doubtful; see the notes after them.", "values": {"infrared_active_lines": 17, "strongest_line_cm-1": 185, "its_intensity_km_per_mol": 3919, "total_intensity_km_per_mol": 9690, "highest_polar_longitudinal_frequency_cm-1": 357, "lines": [{"frequency_cm-1": 6, "symmetry": "A1u", "relative_intensity": null, "raman_active": false, "kinetic_energy": "Ag 99%"}, {"frequency_cm-1": 25, "symmetry": "Eu (⊥ c)", "relative_intensity": 0, "raman_active": false, "kinetic_energy": "Ag 73%"}, {"frequency_cm-1": 34, "symmetry": "Eu (⊥ c)", "relative_intensity": 0, "raman_active": false, "kinetic_energy": "Ag 74%"}, {"frequency_cm-1": 35, "symmetry": "Eu (⊥ c)", "relative_intensity": 0, "raman_active": false, "kinetic_energy": "Ag 90%"}, {"frequency_cm-1": 38, "symmetry": "A2u (∥ c)", "relative_intensity": 0, "raman_active": false, "kinetic_energy": "Zr 63%, S 16%, Ag 16%"}, {"frequency_cm-1": 50, "symmetry": "A2u (∥ c)", "relative_intensity": 0, "raman_active": false, "kinetic_energy": "Ag 96%"}, {"frequency_cm-1": 93, "symmetry": "A2u (∥ c)", "relative_intensity": 5, "raman_active": false, "kinetic_energy": "Ag 44%, Sc 27%, S 25%"}, {"frequency_cm-1": 102, "symmetry": "Eu (⊥ c)", "relative_intensity": 14, "raman_active": false, "kinetic_energy": "Sc 43%, Zr 29%, S 18%"}, {"frequency_cm-1": 113, "symmetry": "Eu (⊥ c)", "relative_intensity": 3, "raman_active": false, "kinetic_energy": "Sc 59%, S 21%"}, {"frequency_cm-1": 140, "symmetry": "A1u", "relative_intensity": null, "raman_active": false, "kinetic_energy": "Sc 72%, S 27%"}, {"frequency_cm-1": 185, "symmetry": "Eu (⊥ c)", "relative_intensity": 100, "raman_active": false, "kinetic_energy": "S 66%, Sc 18%"}, {"frequency_cm-1": 190, "symmetry": "A2u (∥ c)", "relative_intensity": 0, "raman_active": false, "kinetic_energy": "S 68%, Sc 27%"}, {"frequency_cm-1": 198, "symmetry": "Eg", "relative_intensity": null, "raman_active": true, "kinetic_energy": "S 100%", "motion": "stretches Sc–S"}, {"frequency_cm-1": 202, "symmetry": "A2g", "relative_intensity": null, "raman_active": false, "kinetic_energy": "S 100%", "motion": "stretches Sc–S"}, {"frequency_cm-1": 202, "symmetry": "Eu (⊥ c)", "relative_intensity": 73, "raman_active": false, "kinetic_energy": "Sc 50%, S 48%", "motion": "stretches Sc–S"}, {"frequency_cm-1": 203, "symmetry": "A1g", "relative_intensity": null, "raman_active": true, "kinetic_energy": "S 100%", "motion": "stretches Sc–S"}, {"frequency_cm-1": 205, "symmetry": "Eg", "relative_intensity": null, "raman_active": true, "kinetic_energy": "S 100%", "motion": "stretches Sc–S"}, {"frequency_cm-1": 220, "symmetry": "Eu (⊥ c)", "relative_intensity": 17, "raman_active": false, "kinetic_energy": "S 70%, Sc 29%", "motion": "stretches Sc–S"}, {"frequency_cm-1": 221, "symmetry": "A1u", "relative_intensity": null, "raman_active": false, "kinetic_energy": "S 72%, Sc 28%", "motion": "stretches Sc–S"}, {"frequency_cm-1": 240, "symmetry": "Eg", "relative_intensity": null, "raman_active": true, "kinetic_energy": "S 100%", "motion": "stretches Zr–S"}, {"frequency_cm-1": 267, "symmetry": "A2u (∥ c)", "relative_intensity": 0, "raman_active": false, "kinetic_energy": "S 89%", "motion": "stretches Zr–S and Sc–S"}, {"frequency_cm-1": 270, "symmetry": "Eu (⊥ c)", "relative_intensity": 0, "raman_active": false, "kinetic_energy": "S 81%, Sc 18%", "motion": "stretches Sc–S"}, {"frequency_cm-1": 298, "symmetry": "A1g", "relative_intensity": null, "raman_active": true, "kinetic_energy": "S 100%", "motion": "stretches Sc–S"}, {"frequency_cm-1": 303, "symmetry": "Eg", "relative_intensity": null, "raman_active": true, "kinetic_energy": "S 100%", "motion": "stretches Sc–S"}, {"frequency_cm-1": 308, "symmetry": "A2u (∥ c)", "relative_intensity": 11, "raman_active": false, "kinetic_energy": "Sc 71%, S 29%", "motion": "stretches Sc–S"}, {"frequency_cm-1": 312, "symmetry": "A2u (∥ c)", "relative_intensity": 21, "raman_active": false, "kinetic_energy": "Sc 47%, S 40%", "motion": "stretches Sc–S"}, {"frequency_cm-1": 312, "symmetry": "Eu (⊥ c)", "relative_intensity": 0, "raman_active": false, "kinetic_energy": "Sc 47%, S 36%, Zr 17%", "motion": "stretches Sc–S"}, {"frequency_cm-1": 312, "symmetry": "A1g", "relative_intensity": null, "raman_active": true, "kinetic_energy": "S 100%", "motion": "stretches Zr–S"}]}, "structure": {"cell": {"a": 7.498, "c": 19.042}, "sites": [["Ag", "9d", 0.5, 0, 0.5], ["Sc", "9e", 0.5, 0, 0], ["Zr", "3a", 0, 0, 0], ["S", "6c", 0, 0, 0.2582], ["S", "18h", 0.1661, 0.8339, 0.0746]], "relaxed_in": "r²SCAN", "starting_structure": "a calculated one from the Alexandria database"}, "ground_state": {"method": "r²SCAN", "program": "dft", "energy_above_hull_meV_per_atom": 42, "magnetic_order": "none"}, "notes_on_the_results": {"notes": ["The Born charges, as means over directions and each element's atoms, are 1.43 for Ag, 3.92 for Sc, 5.12 for Zr and −2.65 for S. A line's dipole needn't follow from the mean Born charges, since their principal values run from 2.21 to 5.30 for Sc, from 3.44 to 5.96 for Zr and from −3.16 to −1.85 for S.", "The lowest vibration at Γ, at 6 cm⁻¹, is too near zero to tell whether the crystal would distort."]}, "run_times": {"this_property": ["r²SCAN DFPT Γ-point phonons, permittivity and Born charges with their ground state (15 atoms, 4×4×4 k-mesh, further k-points of its own for the field's response): 65 s on 16 vCPUs (Intel Xeon).", "r²SCAN DFPT Γ-point phonons with their ground state (15 atoms, 6×6×6 k-mesh): 2.8 min on 16 vCPUs (Intel Xeon).", "Together these used 62 vCPU-minutes."]}}